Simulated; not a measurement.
{"formula": "TiPd12Al3", "space_group": "P4/mmm", "property": "optical response and colour of a metal", "method": {"name": "r²SCAN", "program": "dft", "known_error": "In our tests on 21 metals, its reflectance near 633 nm missed the measured one by 4 percentage points in the median, but by 19 to 28 in copper, TiN and AuAl₂, and in an earlier test by 38 in VN."}, "notes": ["The spectrum is that of independent particles, without local fields or spin–orbit coupling. The free electrons' damping isn't calculated, but taken as 0.1 eV. The transitions between bands are smeared by 0.1 eV, and their lifetimes, which would smooth peaks and dips, are left out.", "A reflectance is a flat surface's at normal incidence, and the colour is that of its mirror reflection in daylight. They and ε are means over polarisations. The film is free-standing and has that mean ε, and the sunlight is AM1.5G. The sphere is far smaller than the wavelength, and a value for a range is a mean over photon energy.", "The lowest plasmon is taken as the first energy at which ε₁ rises through zero with an ε₂ under 2, or under 5 if that zero is sharp."], "structure": {"cell": {"a": 3.883, "c": 15.467}, "sites": [["Ti", "1a", 0, 0, 0], ["Pd", "1c", 0.5, 0.5, 0], ["Pd", "1d", 0.5, 0.5, 0.5], ["Pd", "2h", 0.5, 0.5, 0.2495], ["Pd", "4i", 0, 0.5, 0.1247], ["Pd", "4i", 0, 0.5, 0.3749], ["Al", "1b", 0, 0, 0.5], ["Al", "2g", 0, 0, 0.2536]], "relaxed_in": "r²SCAN", "starting_structure": "a calculated one from the Alexandria database"}, "values": {"unscreened_plasma_energy_of_free_electrons_eV": 3.68, "least_unscreened_plasma_energy_over_polarisations_eV": 2.64, "polarisation_of_plasmon_and_onset": "across c", "lowest_plasmon_eV": null, "interband_onset_eV": null, "reflectance_percent": {"450 nm": 59, "550 nm": 66, "633 nm": 65, "650 nm": 64}, "permittivity_at_633_nm": {"ε1": -4.0, "ε2": 36}, "interband_ε2": {"0.5 eV": 64, "0.75 eV": 43, "1 eV": 28, "1.25 eV": 31, "1.5 eV": 37, "2 eV": 35, "3 eV": 16, "5 eV": 5.4}, "plasmonic_quality_−ε1/ε2_at_633_nm": 0.11, "colour_CIELAB": {"L*": 84, "a*": -2, "b*": 4, "C*": 5}, "sunlight_absorbed_by_an_opaque_piece_percent": 37, "daylight_through_a_10_nm_film_percent": 14, "width_of_hyperbolic_range_eV": 0.0, "absorption_of_a_small_sphere_in_water_um2_per_um3": {"400 to 700 nm": 12, "700 to 1350 nm": 3.7}, "mean_interband_ε2_from_800_to_2500_nm": 38}, "ground_state": {"method": "r²SCAN", "program": "dft", "energy_above_hull_meV_per_atom": 29, "magnetic_order": "none"}, "notes_on_the_results": {"notes": ["The free electrons' plasma energy is 3.68 eV (4.1 across c and 2.6 along c). The plasmon is given for light polarised across c, where the crystal conducts best. That polarisation's ε₁ first rises through zero at 0.89 eV, but with an ε₂ of 28 that is too damped to count as a plasmon. That polarisation has no plasmon up to 24 eV.", "Up to 8 eV, the mean ε₂ of the transitions between bands has a local peak of 39 at 1.7 eV. For light polarised across c, the ε₂ of the transitions between bands is already over 1 at 0.3 eV, the lowest energy that is looked at, so no onset is given.", "The absorption of a small sphere of it in water has no strong, clear peak between 0.5 and 5 eV, but rises to 93 μm² per μm³ by 5 eV. The sphere's plasmon needs ε₁ near −3.5 and a small ε₂.", "From 0.89 eV to 1.08 eV, ε₁ is negative for one polarisation and positive for another, and that is the widest of several such stretches. But to count as hyperbolic it has to be larger in size than ε₂ in both, and no such range is 0.05 eV wide. Within that stretch it comes nearest at 0.98 eV, where ε is 6.4 + 27i across c and −8.9 + 35i along c."]}, "run_times": {"this_property": ["r²SCAN single point with independent-particle optics (16 atoms, 256 k-points, 128-point k-mesh for the optics, 258 bands, k·p interpolation between the k-points): 3.7 min on 4 vCPUs (Intel Xeon)."]}}